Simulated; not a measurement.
{"material": "amorphous SiO₂/largely crystalline HfO₂ with an oxide layer of 50% Po and 50% Ti", "family": "dipole layers between amorphous silica and largely crystalline hafnia", "design": {"dopant": "Po", "codopant": "Ti", "share": 50}, "added_cations_1e14_per_cm2": {"Po": 3.63, "Ti": 3.63}, "method": "Learned potentials made this structure. NEP89 quenched the two films, and PET-MAD relaxed them, and then, with every mass set to 25 u, melted the middle of the stack at 5000 K, held it at 3200 K for 4.5 ps, cooled it to 1400 K in 9 ps and then to 100 K, and relaxed it. r²SCAN at 500 eV (PAW, Γ point, dipole correction) then relaxed it for up to 12 steps, towards 0.12 eV/Å. Atoms tagged 0 stayed where the potentials put them, and those tagged 2 moved as one body. The undoped stacks' and crystalline oxides' values were calculated beforehand in the DFT code, with the same PAW files. A threshold shift is the vacuum step of a blank, which is the same stack with a layer of HfO₂, less this stack's.", "check_against_measurements": "This method missed its check: for six elements, differences between mean shifts were 0.32 V off, where 0.25 was allowed and predicting no change gives 0.44. That supports a large change's direction, and not its size. The other quantities are unchecked. No measured shift was compared for Po. Measured with Ti alone, in other stacks: about +0.25 V for 1 nm of its oxide (Maeng et al., Applied Physics Letters 96, 082905, 2010).", "limits": "There is no silicon channel, gate metal or fixed charge, and the layer was put at the interface by hand. The potentials have no explicit long-range electrostatics. PET-MAD's energies favour large dipoles more than r²SCAN's do, so it probably exaggerates differences between layers. The slab's free faces can set its gap. The melt's height is fixed by an assumed volume for each oxide, which the added thickness mostly repeats.", "note": "This is one small glass. Its step scatters from glass to glass by 0.6 to 1.2 V, depending on the layer, so only the mean of many is a prediction. A state's shares are as the DFT code divides it among the atoms, and another division would give other shares.", "zero_of_the_shifts": "The blank only adds HfO₂ to HfO₂, which should shift nothing, yet its vacuum step lies 0.26 ± 0.05 V from that of the stack with no layer, for an unknown cause. So the zero of these shifts is unsure by about that much, and those from the blank were mostly more negative than the measured ones.", "threshold_shift_of_all_cells_V": {"mean": -0.823, "standard_error": 0.069, "cells": 125, "mean_from_the_stack_with_no_layer": -0.55}, "r2SCAN": {"vacuum_step_hafnia_less_silica_eV": -0.788, "slab_gap_eV": 2.676, "highest_filled_state_shares": {"O": 0.94, "Si": 0.0, "Hf": 0.06, "Ti": 0.0, "Po": 0.0}, "lowest_empty_state_shares": {"O": 0.3, "Si": 0.01, "Hf": 0.01, "Ti": 0.46, "Po": 0.22}, "threshold_shift_V": -0.18, "largest_force_left_eV_per_angstrom": 0.283, "dopants": {"Po": {"effective_coordination_number": 4.02, "oxygen_bond_angstrom": 2.113, "share_of_its_oxygens_on_Si": 0.33, "share_of_its_oxygens_on_Hf": 0.27}, "Ti": {"effective_coordination_number": 4.32, "oxygen_bond_angstrom": 1.865, "share_of_its_oxygens_on_Si": 0.19, "share_of_its_oxygens_on_Hf": 0.56}}, "Si_O_Si_bridges": 43, "oxygens_on_one_Si": 11, "O_O_bonds": 0}, "structure_from_the_learned_potentials": {"cell_angstrom": [10.5, 10.5, 29.0], "elements": "O O O Si O O Si O O Si Si Si O O Si Si O Si O Si O Si Si Si O O Si O Si O O O Si Si O O Si O O Si O O Si O O O O O O O O O O Si O Si Si O O Si O O O O O O O O Si O O O O Hf Hf O O O O O O O O Hf Hf O O Hf O O O Hf O O O O Hf Hf O O O O Hf O Hf O O O Hf O Hf Hf O O O O O Hf Hf Hf O O O Hf Hf O O Hf O Hf O O O Hf O Hf O O O O Hf O Hf O O O Ti Ti O Ti Po O O O O O O O Po O Ti Po O Po O O O O", "tags": "011011110011110001000010000011011101011110111101000011001110011110001010212112212221211212111111112222111222212212111221122122111222221121122211111111111111111111111111", "positions_angstrom": [[9.99, 1.163, 5.215], [7.109, 1.475, 10.698], [3.083, 8.254, 10.635], [6.334, 0.602, 7.004], [10.099, 8.214, 9.181], [0.353, 9.923, 15.012], [3.344, 4.255, 16.698], [0.37, 8.863, 11.425], [8.33, 4.993, 7.707], [7.31, 4.896, 8.971], [0.231, 1.809, 9.11], [4.47, 8.714, 9.763], [8.282, 9.644, 10.558], [0.105, 2.938, 10.257], [10.016, 8.405, 7.595], [2.273, 7.023, 6.825], [2.165, 5.665, 5.926], [6.909, 7.137, 11.01], [5.89, 4.426, 8.291], [10.462, 2.546, 6.004], [2.137, 4.033, 7.996], [7.879, 7.685, 5.781], [3.859, 3.628, 11.215], [8.198, 4.75, 6.09], [9.816, 9.944, 7.094], [5.176, 10.099, 6.452], [4.969, 8.501, 6.674], [7.59, 0.715, 5.986], [7.07, 2.994, 11.29], [6.991, 6.331, 9.623], [8.616, 7.689, 7.219], [5.549, 3.467, 11.711], [0.906, 3.956, 11.228], [9.482, 8.55, 10.633], [2.608, 6.528, 8.35], [7.766, 3.904, 10.137], [9.007, 10.452, 5.769], [10.08, 4.88, 15.39], [3.775, 4.724, 9.984], [7.903, 0.455, 9.693], [0.022, 6.892, 17.59], [3.49, 7.952, 6.23], [1.766, 9.18, 14.68], [8.524, 7.41, 11.352], [9.385, 0.956, 9.358], [7.966, 3.241, 12.641], [8.546, 9.016, 5.018], [3.852, 2.942, 15.888], [6.987, 0.029, 8.369], [0.841, 7.789, 6.874], [8.214, 6.169, 5.247], [1.482, 3.083, 5.643], [6.499, 6.212, 12.299], [1.995, 9.068, 11.6], [6.249, 7.796, 5.936], [5.566, 3.624, 6.892], [2.451, 5.144, 9.167], [5.735, 8.286, 10.778], [1.696, 1.084, 9.217], [2.477, 4.132, 6.411], [10.492, 2.224, 7.586], [8.337, 0.127, 14.342], [4.119, 10.286, 9.516], [3.959, 2.153, 10.387], [0.091, 4.367, 12.562], [5.664, 2.043, 7.204], [4.088, 3.887, 6.264], [4.992, 8.235, 8.263], [3.044, 0.868, 10.139], [6.736, 4.058, 5.843], [1.235, 5.238, 10.253], [9.41, 3.754, 5.66], [3.602, 0.439, 21.969], [9.369, 0.326, 19.818], [2.189, 5.696, 22.454], [3.729, 4.877, 12.518], [10.254, 0.721, 17.896], [8.81, 2.197, 23.933], [8.812, 9.193, 23.934], [4.958, 8.749, 16.273], [1.074, 0.446, 22.168], [6.325, 3.947, 22.169], [0.752, 9.197, 23.98], [3.652, 7.078, 16.63], [10.106, 0.445, 23.56], [10.347, 2.164, 20.04], [2.642, 0.65, 18.212], [2.19, 9.196, 22.454], [2.242, 5.369, 16.182], [8.811, 5.697, 23.936], [7.001, 8.257, 14.229], [6.51, 1.9, 18.746], [7.793, 2.33, 20.222], [4.382, 6.998, 14.446], [7.44, 2.232, 16.898], [2.496, 9.135, 20.368], [3.794, 7.442, 19.877], [6.458, 5.734, 18.784], [8.854, 7.44, 21.976], [3.56, 9.194, 23.927], [8.854, 0.441, 21.977], [0.752, 2.197, 23.981], [1.254, 2.211, 18.584], [5.646, 3.726, 18.616], [9.142, 4.087, 19.842], [6.326, 0.448, 22.168], [3.601, 3.943, 21.97], [1.073, 3.946, 22.166], [4.854, 7.446, 23.555], [2.474, 2.244, 20.288], [7.442, 9.197, 22.461], [2.188, 2.197, 22.453], [4.834, 5.637, 20.094], [6.0, 2.196, 23.982], [7.531, 5.333, 20.386], [7.68, 4.279, 15.091], [5.066, 9.2, 19.799], [4.853, 0.445, 23.554], [10.106, 3.945, 23.56], [3.689, 1.028, 16.449], [4.622, 5.278, 16.703], [1.075, 7.445, 22.167], [6.327, 7.447, 22.17], [4.063, 3.724, 19.922], [4.854, 3.946, 23.554], [6.0, 5.696, 23.982], [1.558, 1.787, 16.334], [6.412, 8.977, 18.104], [1.897, 7.847, 15.601], [7.44, 2.197, 22.46], [3.559, 2.194, 23.924], [3.561, 5.697, 23.925], [0.754, 5.695, 23.98], [10.106, 7.445, 23.559], [5.0, 1.906, 20.182], [0.678, 7.292, 19.521], [3.603, 7.442, 21.969], [7.527, 10.467, 19.112], [10.202, 9.069, 19.877], [8.851, 3.944, 21.977], [7.441, 5.697, 22.462], [6.0, 9.198, 23.981], [3.788, 0.254, 19.847], [10.214, 5.671, 20.012], [2.978, 10.187, 15.098], [5.134, 0.585, 17.89], [0.042, 0.942, 16.099], [8.521, 8.903, 15.057], [9.722, 7.416, 14.907], [8.963, 3.816, 16.634], [8.917, 5.053, 13.565], [2.847, 3.708, 18.191], [2.275, 3.246, 11.681], [5.042, 7.272, 18.17], [7.448, 7.487, 18.7], [2.428, 0.129, 11.476], [5.464, 0.634, 15.116], [2.51, 7.493, 18.259], [7.304, 1.818, 14.847], [7.88, 9.221, 16.627], [0.471, 6.504, 15.983], [5.243, 5.288, 13.683], [9.426, 2.25, 15.439], [5.152, 9.128, 14.289], [2.25, 6.084, 20.357], [8.07, 4.627, 18.006], [10.311, 3.556, 17.88], [2.153, 8.694, 13.176]]}, "structure_after_r2SCAN": {"cell_angstrom": [10.5, 10.5, 29.0], "elements": "O O O Si O O Si O O Si Si Si O O Si Si O Si O Si O Si Si Si O O Si O Si O O O Si Si O O Si O O Si O O Si O O O O O O O O O O Si O Si Si O O Si O O O O O O O O Si O O O O Hf Hf O O O O O O O O Hf Hf O O Hf O O O Hf O O O O Hf Hf O O O O Hf O Hf O O O Hf O Hf Hf O O O O O Hf Hf Hf O O O Hf Hf O O Hf O Hf O O O Hf O Hf O O O O Hf O Hf O O O Ti Ti O Ti Po O O O O O O O Po O Ti Po O Po O O O O", "tags": "011011110011110001000010000011011101011110111101000011001110011110001010212112212221211212111111112222111222212212111221122122111222221121122211111111111111111111111111", "positions_angstrom": [[9.99, 1.163, 5.215], [7.058, 1.452, 10.613], [3.078, 8.145, 10.482], [6.334, 0.602, 7.004], [10.108, 8.248, 9.182], [0.873, 9.381, 14.926], [3.98, 3.695, 16.426], [0.372, 8.659, 11.479], [8.33, 4.993, 7.707], [7.31, 4.896, 8.971], [0.188, 1.836, 9.121], [4.462, 8.718, 9.733], [8.317, 9.649, 10.586], [-0.048, 3.025, 10.177], [10.016, 8.405, 7.595], [2.273, 7.023, 6.825], [2.165, 5.665, 5.926], [6.882, 7.13, 10.905], [5.89, 4.426, 8.291], [10.462, 2.546, 6.004], [2.137, 4.033, 7.996], [7.879, 7.685, 5.781], [3.713, 3.576, 11.301], [8.198, 4.75, 6.09], [9.816, 9.944, 7.094], [5.176, 10.099, 6.452], [4.969, 8.501, 6.674], [7.59, 0.715, 5.986], [7.074, 2.952, 11.238], [6.99, 6.372, 9.508], [8.616, 7.689, 7.219], [5.56, 3.551, 11.542], [0.754, 4.056, 11.125], [9.478, 8.507, 10.644], [2.608, 6.528, 8.35], [7.788, 3.922, 10.139], [9.007, 10.452, 5.769], [10.592, 4.459, 15.243], [3.676, 4.689, 10.075], [7.904, 0.426, 9.682], [0.71, 6.369, 17.444], [3.49, 7.952, 6.23], [2.306, 8.658, 14.54], [8.481, 7.38, 11.305], [9.377, 0.936, 9.345], [7.805, 3.085, 12.664], [8.546, 9.016, 5.018], [4.501, 2.382, 15.624], [6.987, 0.029, 8.369], [0.841, 7.789, 6.874], [8.214, 6.169, 5.247], [1.482, 3.083, 5.643], [6.342, 6.233, 12.134], [2.011, 8.836, 11.541], [6.249, 7.796, 5.936], [5.566, 3.624, 6.892], [2.42, 5.15, 9.164], [5.753, 8.336, 10.723], [1.654, 1.137, 9.338], [2.477, 4.132, 6.411], [10.492, 2.224, 7.586], [8.775, -0.423, 13.913], [4.057, 10.287, 9.551], [3.878, 2.021, 10.722], [-0.076, 4.576, 12.392], [5.664, 2.043, 7.204], [4.088, 3.887, 6.264], [4.992, 8.235, 8.263], [2.961, 0.788, 10.268], [6.736, 4.058, 5.843], [1.141, 5.314, 10.153], [9.41, 3.754, 5.66], [4.393, -0.126, 21.73], [10.095, -0.198, 19.605], [2.98, 5.131, 22.215], [3.742, 4.46, 12.799], [10.972, 0.198, 17.699], [9.601, 1.632, 23.694], [9.603, 8.628, 23.696], [5.608, 8.344, 16.113], [1.865, -0.119, 21.93], [7.116, 3.382, 21.93], [1.543, 8.632, 23.742], [4.353, 6.591, 16.417], [10.897, -0.12, 23.322], [11.138, 1.619, 19.833], [3.364, 0.082, 17.964], [2.981, 8.631, 22.215], [2.8, 4.788, 16.014], [9.602, 5.132, 23.697], [7.696, 7.585, 14.288], [7.254, 1.374, 18.513], [8.586, 1.758, 19.964], [4.895, 6.639, 14.326], [8.195, 1.629, 16.677], [3.272, 8.564, 20.124], [4.565, 6.864, 19.643], [7.251, 5.166, 18.584], [9.644, 6.875, 21.737], [4.351, 8.629, 23.688], [9.645, -0.124, 21.739], [1.542, 1.632, 23.743], [2.015, 1.669, 18.362], [6.353, 3.205, 18.326], [9.945, 3.523, 19.632], [7.117, -0.117, 21.929], [4.392, 3.378, 21.732], [1.864, 3.381, 21.927], [5.644, 6.881, 23.316], [3.262, 1.679, 20.037], [8.233, 8.632, 22.222], [2.979, 1.632, 22.214], [5.636, 5.084, 19.888], [6.79, 1.631, 23.743], [8.341, 4.822, 20.156], [8.217, 3.799, 15.169], [5.821, 8.642, 19.505], [5.644, -0.12, 23.315], [10.897, 3.38, 23.321], [4.397, 0.451, 16.184], [5.215, 4.748, 16.261], [1.866, 6.88, 21.929], [7.118, 6.882, 21.931], [4.818, 3.19, 19.682], [5.644, 3.381, 23.316], [6.791, 5.131, 23.744], [2.262, 1.273, 16.107], [7.146, 8.454, 17.854], [2.485, 7.336, 15.456], [8.231, 1.632, 22.221], [4.35, 1.629, 23.685], [4.351, 5.132, 23.686], [1.544, 5.13, 23.741], [10.897, 6.88, 23.321], [5.771, 1.376, 19.952], [1.444, 6.771, 19.37], [4.394, 6.877, 21.73], [8.239, 9.9, 18.909], [10.95, 8.552, 19.66], [9.642, 3.379, 21.739], [8.232, 5.132, 22.223], [6.791, 8.633, 23.743], [4.54, -0.282, 19.598], [11.027, 5.102, 19.789], [3.574, 9.621, 14.857], [5.853, 0.095, 17.653], [0.715, 0.484, 15.925], [9.234, 8.54, 14.852], [10.298, 6.873, 14.707], [9.623, 3.2, 16.44], [9.165, 5.136, 13.86], [3.577, 3.174, 17.948], [2.076, 3.308, 11.603], [5.766, 6.654, 17.899], [8.213, 6.921, 18.246], [2.342, -0.074, 11.517], [6.119, 0.163, 14.854], [3.216, 6.948, 18.057], [7.956, 1.36, 14.597], [8.62, 8.99, 16.389], [1.195, 5.92, 15.886], [5.573, 4.85, 13.438], [10.101, 1.712, 15.12], [5.915, 8.568, 14.128], [3.051, 5.504, 20.116], [8.808, 3.976, 17.87], [11.059, 2.974, 17.62], [2.377, 8.229, 12.994]]}, "run_times": ["melt and quench of 2 cells with the learned potential PET-MAD, 64 runs (168 atoms): 2,137 to 4,847 s each on 4 vCPUs (AMD EPYC, Intel Xeon).", "r²SCAN relaxation, 127 runs (168 atoms): 443 to 2,405 s each on 16 vCPUs (AMD EPYC, Intel Xeon).", "HSE06 single point, 4 runs (168 atoms): 873 to 1,854 s each on 16 vCPUs (AMD EPYC, Intel Xeon)."]}